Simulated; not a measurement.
{"formula": "Ba4Sn3O10", "space_group": "I4/mmm", "property": "point defect", "of": {"defect": "F on O's site", "site": ["O", "4e", 0, 0, 0.2078]}, "method": {"name": "HSE06 supercell at one k-point, with the atoms held where r²SCAN left them after a search in PBEsol, and corrected for its size", "program": "VASP 6.6.1, with our DFT code for the band gap and the permittivities, and pydefect 0.10.1 for the correction", "known_error": "Twenty donors' levels were 0.13 eV from measured ones on average, but the eight deeper than 0.1 eV were 0.3 off and the worst 1.2."}, "notes": ["Only the nearest neighbours are listed, so longer bonds may be left out.", "The remaining notes are on the crystal's structure and ground state.", "The gap of an oxide of Zn, Cd, In or tetravalent Sn in r²SCAN is often half the real one."], "caution": "Some of these results are doubtful; see the notes after them.", "structure": {"cell": {"a": 4.143, "c": 29.83}, "sites": [["Ba", "4e", 0, 0, 0.2969], ["Ba", "4e", 0, 0, 0.4313], ["Sn", "2a", 0, 0, 0], ["Sn", "4e", 0, 0, 0.1387], ["O", "4c", 0, 0.5, 0], ["O", "4e", 0, 0, 0.0692], ["O", "4e", 0, 0, 0.2078], ["O", "8g", 0, 0.5, 0.1379]], "relaxed_in": "r²SCAN", "starting_structure": "a calculated one from the Alexandria database"}, "values": {"host_band_gap_eV": 3.13, "stable_charges": [1, 0], "transition_levels": [{"charges": "+1/0", "above_valence_band_eV": 3.11, "below_conduction_band_eV": 0.01, "kind": "shallow donor"}]}, "ground_state": {"method": "r²SCAN", "program": "our DFT code", "energy_above_hull_meV_per_atom": 0, "magnetic_order": "none"}, "notes_on_the_results": {"notes": ["Charges from +1 to −1 were calculated, in a supercell of 85 atoms whose images lie 9.3 Å apart. There, at one mean-value k-point, away from Γ, VASP relaxed twelve defect structures with PBEsol, and then, with r²SCAN, the best at each charge that the defect held. A relaxation stops, often at its first step in the second functional, once it is predicted to gain under 4 meV more in the first or 8 meV in the second, and that gain is counted. One that runs out of steps may have up to 50 meV left. The size correction (after Kumagai and Oba) uses a static permittivity of 14.9 to 18.6 by axis. Of three sites it is on the one that is lowest at a charge of +1, by 0.30 and 0.39 eV in PBEsol. Its other charges were started only there, and on another site its levels may differ. Of the four sites that O has, only three were calculated.", "VASP then ran HSE06 on two of the defect's structures and on the perfect cell, with the atoms held. Those are the states that were stable in r²SCAN or might become so, and the hybrid hasn't tested any other charge. The valence-band top is the perfect cell's highest level, moved by r²SCAN's step from its k-point to the true top, and the gap of 3.1 eV is HSE06's by our DFT code. These values leave out spin–orbit coupling, which hardly changes the ground state's gap.", "As the Fermi level rises through the gap, the defect's charge goes from +1 to 0. (+1/0) is shallow: no deeper state of its electron was found, and a hydrogen-like model with a calculated band mass of 0.34 free-electron masses binds it by roughly 0.015 eV. No negative state was found to be stable in the gap.", "Counting from the valence-band top, the study from r²SCAN's energies, in the same gap, has (+1/0) shallow, about 0.015 eV from the conduction-band bottom by a hydrogen-like model.", "At a charge of +1, it has 1 Sn at 2.23 Å and 5 Ba at 2.70 to 3.01 Å, where O had 1 Sn at 2.06 Å and 5 Ba at 2.66 to 2.93 Å.", "In HSE06 some of the charge is in a band at a charge of 0, so that state is left out.", "At a charge of −1 the extra electrons spread widely from each of the search's usual starting structures that settled in PBEsol, whose conduction band lies too low. So three distorted starting structures were relaxed again at a k-point where that band lies 1.40 eV higher. The lowest structure that kept those electrons localised was relaxed in r²SCAN at the usual k-point, and kept them there too.", "These further numbers aren't settled. A state at a charge of 0 isn't counted, since some of the charge is in a band. If it is counted, then by HSE06's own states, at +1 and 0, (+1/0) lies 0.50 eV inside the conduction band. The energy of so spread an electron depends on the cell. At its one k-point, the perfect crystal's lowest empty level lies 0.75 eV above the conduction-band bottom, and the electron gains up to 0.10 eV by exchange with itself.", "A shallow level's depth isn't the hybrid's own, since the model takes its mass and permittivity from the study in r²SCAN. HSE06 often makes so wide a gap too narrow, by a few tenths of an eV or, in the widest, by over 2 eV, so levels may lie further from one edge or both than is given, and one just inside the true gap may be missed."]}, "run_times": {"this_property": ["Our DFT code, r²SCAN single point (17 atoms, 49 k-points): 8 s on 4 vCPUs (AMD EPYC).", "Our DFT code, HSE06 single point with band energies (17 atoms, 49 k-points, bands at 2 k-points): 71 s on 16 vCPUs (AMD EPYC).", "Our DFT code, r²SCAN single point with band energies (17 atoms, 81 k-points, bands at 4 k-points): 13 s on 4 vCPUs (AMD EPYC).", "Our DFT code, r²SCAN DFPT Γ-point phonons, permittivity and Born charges with their ground state (17 atoms, 81 k-points, further k-points of its own for the field's response): 46 s on 16 vCPUs (AMD EPYC).", "pydefect, finite-size charge corrections, 14 runs: 2 to 3 s each on 4 vCPUs (AMD EPYC), summing to 33 s.", "Its runs, timed or not, include those on the perfect crystal, and the semilocal search for the defect's structures."]}}